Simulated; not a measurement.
{"formula": "LaAsO4", "space_group": "I4_1/a", "property": "refractive index and optical absorption", "method": {"name": "r²SCAN by independent particles, moved to HSE06's gap, without excitons, local fields, phonons or spin–orbit coupling", "program": "dft", "known_error": "In our tests on 54 crystals with direct gaps over 1.2 eV, it missed the refractive index measured below the gap by 3% on average, while Abbe numbers were about a quarter too high, and absorption near the edge was often only half the measured."}, "notes": ["r²SCAN misplaces the f levels of La, so the transitions from or to them are unreliable.", "The onsets share the error of HSE06's gap. In our tests on 19 crystals other than halides to which it gave over 6 eV, HSE06 missed the measured gap, mostly an edge of absorption, by 0.65 eV on average, and was usually too narrow.", "The remaining notes are on the crystal's structure and ground state.", "A real form can lie above another if it is made at high pressure or temperature. DFT can also misrank two forms, as r²SCAN puts rutile above anatase, and hcp Co above bcc.", "The gap in r²SCAN is typically 20 to 30% too narrow, by our tests."], "caution": "The crystal's structure or ground state is in some doubt; see the notes after the results.", "values": {"refractive_index_at_long_wavelengths": 1.87, "electronic_permittivity": 3.49, "refractive_index_at_589_nm": 1.89, "refractive_index_at_589_nm_by_polarisation": {"across c": 1.89, "along c": 1.88}, "birefringence_at_long_wavelengths": 0.01, "birefringence_at_589_nm": 0.011, "abbe_number": 53, "onset_of_direct_absorption_at_1_per_μm_eV": 6.32, "onset_above_band_gap_eV": 0.04, "onset_of_direct_absorption_at_10_per_μm_eV": 6.87, "direct_absorption_at_589_nm_per_μm": 0, "efficiency_of_an_ideal_solar_cell_0.5_μm_thick_by_direct_absorption_percent": 0.0}, "structure": {"origin_choice": 2, "cell": {"a": 5.189, "c": 11.883}, "sites": [["La", "4a", 0, 0.25, 0.125], ["As", "4b", 0, 0.25, 0.625], ["O", "16f", 0.1289, 0.0059, 0.7014]], "relaxed_in": "r²SCAN", "starting_structure": "a calculated one from the Materials Project"}, "ground_state": {"method": "r²SCAN", "program": "dft", "energy_above_hull_meV_per_atom": 8, "magnetic_order": "none"}, "notes_on_the_results": {"notes": ["Every transition is moved up by 1.33 eV, which makes the least direct gap 6.28 eV, as in HSE06. That is also its band gap.", "The transition across r²SCAN's least direct gap, at Γ, is allowed: its Kane energy 2|p|²/m is 1.3 eV, as a mean over polarisations (2.0 across c and 0.00 along c). That is summed over the 2 transitions within about 0.03 eV of the lowest.", "Some polarisation reaches 1 per μm at 6.30 eV, and at 6.55 eV all of them do, a spread of 0.25 eV. By axis, it is first reached at 6.30 eV across c and 6.55 eV along c.", "Up to 13 eV, the mean ε₂, smoothed, has peaks of 4.0 at 8.8 eV and 5.1 at 10.9 eV.", "The remaining notes are on the crystal's structure and ground state.", "The crystal lies 8 meV per atom above another structure of this formula, one from the Materials Project in space group P2_1/c."]}, "run_times": {"this_property": ["HSE06 single point with band energies (12 atoms, 32 k-points, bands at 4 k-points): 28 s on 16 vCPUs (AMD EPYC).", "r²SCAN single point with independent-particle optics, 2 runs (12 atoms, 128 k-points): 8 s (1 k-point for the optics, 47 empty bands) and 2.9 min (60 empty bands) on 4 vCPUs.", "Together these used 20 vCPU-minutes."]}}